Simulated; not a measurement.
{"formula": "Ba3Mg2Bi4", "space_group": "C2/m", "property": "refractive index and optical absorption", "method": {"name": "r²SCAN+rVV10 by independent particles, moved to HSE06's gap, without excitons, local fields, phonons or spin–orbit coupling", "program": "dft", "known_error": "In our test on PbTe, whose gap spin–orbit coupling nearly closes, this method falsely made it a solar cell of 28% efficiency."}, "notes": ["In a magnet one shift for all transitions is crude, and those within an ion's own shell, which colour many such crystals, are missing. With Bi, spin–orbit coupling could lower the edge by anything from almost nothing to about 1.2 eV, and no value from this spectrum is corrected for that. If p, d or f levels of Bi form a band edge, spin–orbit coupling mixes them, which can brighten a weak or forbidden transition, though not one that parity forbids, and can shrink the spread between polarisations.", "Spin–orbit coupling, which is left out, may change the gap and this spectrum.", "The onsets share the error of HSE06's gap. We have no test on such magnets, and in our tests on 44 magnetic insulators of 3d metals HSE06 missed the measured gap by 0.7 eV on average.", "The remaining notes are on the crystal's structure and ground state.", "Without spin–orbit coupling, the gap in r²SCAN+rVV10 of a compound of Pb, Bi or Po can be far wider than the real one, as it is in PbTe and Bi₂Te₃.", "With spin–orbit coupling a gap in r²SCAN+rVV10 is usually too narrow, so it needn't be nearer the real one than the gap without.", "r²SCAN+rVV10 can choose the wrong magnetic order, or give one to a crystal that really has none."], "caution": "Some of these results are doubtful; see the notes after them.", "structure": {"cell": {"a": 14.536, "b": 4.835, "c": 10.344, "beta": 117.05}, "sites": [["Ba", "2a", 0, 0, 0], ["Ba", "4i", 0.38, 0, 0.3052], ["Mg", "4i", 0.3062, 0, 0.6411], ["Bi", "4i", 0.0929, 0, 0.3943], ["Bi", "4i", 0.3027, 0, 0.9279]], "relaxed_in": "r²SCAN+rVV10", "starting_structure": "a calculated one from the Alexandria database"}, "values": {"refractive_index_at_long_wavelengths": 5.33, "electronic_permittivity": 28.4, "refractive_index_at_589_nm": 3.61, "refractive_index_at_589_nm_by_polarisation": {"at 17° from a": 3.29, "along b": 3.65, "at 44° from c": 3.94}, "birefringence_at_long_wavelengths": 2.025, "birefringence_at_589_nm": 0.647, "abbe_number": null, "onset_of_direct_absorption_at_1_per_μm_eV": 0.34, "onset_above_band_gap_eV": 0.13, "onset_of_direct_absorption_at_10_per_μm_eV": 0.51, "direct_absorption_at_589_nm_per_μm": 27, "efficiency_of_an_ideal_solar_cell_0.5_μm_thick_by_direct_absorption_percent": 1.8}, "ground_state": {"method": "r²SCAN+rVV10", "program": "dft", "energy_above_hull_meV_per_atom": 68, "magnetic_order": "antiferromagnetic"}, "notes_on_the_results": {"notes": ["Spin–orbit coupling takes much of r²SCAN+rVV10's gap, so this spectrum, which lacks it, may be far from the real one.", "Every transition is moved down by 0.05 eV, which makes the least direct gap 0.22 eV, as in HSE06. That is also its band gap, to within 0.02 eV.", "The transition across r²SCAN+rVV10's least direct gap is weak: its Kane energy 2|p|²/m is 0.77 eV, as a mean over polarisations. The first transition at that point whose mean Kane energy is 1 eV or more lies 0.86 eV higher.", "Some polarisation reaches 1 per μm at 0.24 eV, and at 0.44 eV all of them do, a spread of 0.19 eV. The first polarisation lies along b and the last at 48° from c, 90° apart.", "Up to 7 eV, the mean ε₂, smoothed by 0.1 eV, has peaks of 34 at 0.6 eV and 17 at 2.7 eV.", "Light of 589 nm lies above the direct gap, so the index there is the real part of a complex one, which we haven't tested and which can change fast with the wavelength. The mean index rises by 0.5924 from 656 to 486 nm, for an Abbe number of 4.4, which doesn't count, since the crystal absorbs at or near those wavelengths.", "Sunlight (AM1.5G) offers 69.0 mA/cm² above the band gap of 0.21 eV, of which a film 500 nm thick on a mirror, with no reflection at its front, absorbs 68.3. With only the radiative loss of a perfect absorber with that gap, a film's efficiency would be 1.8%.", "The remaining notes are on the crystal's structure and ground state.", "Another structure of this formula, one from OQMD in space group C2/m too but with its atoms arranged differently, lies 63 meV per atom below the crystal.", "Spin–orbit coupling takes the ground state's largest spin moment from 0.22 to 0.13 μB."]}, "run_times": {"this_property": ["HSE06 single point with band energies, 3 runs (18 atoms, 12 k-points, spin-polarised): from 78 s (bands at 8 k-points) to 1.9 min (bands at 5 k-points) on 32 vCPUs (Intel Xeon), summing to 4.7 min.", "r²SCAN+rVV10 single point with independent-particle optics (18 atoms, 60 k-points, 30-point k-mesh for the optics, 250 bands, k·p interpolation between the k-points, spin-polarised): 73 s on 16 vCPUs (AMD EPYC).", "r²SCAN+rVV10 single point with independent-particle optics (18 atoms, 60 k-points, 1 k-point for the optics, 55 empty bands, spin-polarised): 51 s on 16 vCPUs (AMD EPYC).", "Together these used 3.0 vCPU-hours."]}}